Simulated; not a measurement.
{"formula": "InN", "space_group": "P6_3mc", "property": "piezoelectric response", "method": {"name": "r²SCAN, from the Berry phases and stresses of strained cells, the Born charges and the vibrations at Γ, at 0 K", "program": "dft", "known_error": "In our tests of r²SCAN on three crystals like wurtzite, d₃₃ was 2 to 20% from the measured one, and a soft crystal's coefficients, or those whose electrons' and atoms' parts largely cancel, can be much further off."}, "notes": ["The coefficients are the independent ones of one domain, in Voigt's notation, with x along a and y in the plane of a and b. e is for a held strain, and d for a free crystal."], "caution": "Some of these results are doubtful; see the notes after them.", "values": {"largest_longitudinal_e_C_per_m2": null, "largest_longitudinal_d_pC_per_N": null, "largest_shear_d_pC_per_N": null, "size_of_hydrostatic_d_pC_per_N": null, "largest_longitudinal_g_mV_m_per_N": null, "largest_thickness_coupling_k2_percent": null, "largest_shear_thickness_coupling_k2_percent": null, "largest_clamped_film_e31f_C_per_m2": null, "largest_harvesting_figure_GPa": null, "e_C_per_m2": null, "d_pC_per_N": null}, "structure": {"cell": {"a": 3.548, "c": 5.722}, "sites": [["In", "2b", "1/3", "2/3", 0], ["N", "2b", "1/3", "2/3", 0.3794]], "relaxed_in": "r²SCAN", "starting_structure": "a measured one from the Crystallography Open Database"}, "ground_state": {"method": "r²SCAN", "program": "dft", "energy_above_hull_meV_per_atom": 0, "magnetic_order": "none"}, "notes_on_the_results": {"notes": ["The numbers that follow are only as calculated, and are too unsure to count as results. In r²SCAN the gap is only 0.07 eV, which is too small for us to rely on the response to a field.", "Piezoelectric stress coefficients, with x along a and y in the plane of a and b: e₁₅ = −0.26, e₃₁ = −0.66 and e₃₃ = 1.10 C/m². Strain coefficients, for a free crystal, as calculated but too unsure to count: d₁₅ = −5.2, d₃₁ = −4.2 and d₃₃ = 8.2 pC/N.", "Elastic constants, with the atoms free and no field: C₁₁ = 224, C₁₂ = 111, C₁₃ = 91.5, C₃₃ = 228 and C₄₄ = 50.7 GPa.", "The longitudinal e is largest in size along c, at +1.10 C/m². Of that, −0.90 comes from the electrons with the atoms held, and +2.00 from the atoms' shifts, which follow the vibration at 442 cm⁻¹ (89% N and 11% In, by kinetic energy).", "A plate's most nearly longitudinal thickness vibration has a coupling k² of up to 3.3%, with the plate's normal along c. Along it, the static permittivity with the cell held is 17.6, and the stiffness against stretching is 228 GPa. A shear thickness vibration's k² is up to 4.9%, with the normal along any direction 34° from c.", "In a film that its substrate holds in the plane, the transverse coefficient e₃₁,f, which is the charge on its faces for a stretch in the plane, is up to 1.11 C/m² in size, with the film's normal along c. The harvesting figure e₃₁,f²/ε is up to 7.6 GPa, with the normal along c, where the film's relative permittivity is 18.2.", "In size, the largest longitudinal d is 8.2 pC/N, along c. The largest voltage coefficient g of a plate with electrodes on its faces, which is d over the free crystal's permittivity, both along its normal, is 48.3 mV m/N, along c. The largest shear coefficient of any cut is 10.7 pC/N in size, with the field along any direction 32° from c, and the shear in a plane that contains the field. The hydrostatic coefficient, which is the polarisation that an equal pressure on all sides gives, is 0.2 pC/N in size. For a field along the polar axis, in whichever sense gives the larger result, the least of the three principal strain coefficients is −4.2 pC/N.", "The remaining notes are on the crystal's structure and ground state.", "In r²SCAN, a gap as narrow as this crystal's is often half the real one, or less."]}, "run_times": {"this_property": ["r²SCAN DFPT Γ-point phonons, permittivity and Born charges with their ground state (4 atoms, 847 k-points, 4,800-point k-mesh for the field's response in a reduced basis): 77 s on 16 vCPUs (Intel Xeon).", "r²SCAN single point with Berry-phase polarisation, 5 runs (4 atoms, 1,352 k-points): 15 to 35 s each on 4 vCPUs (Intel Xeon), summing to 1.9 min.", "Together these used 28 vCPU-minutes."]}}